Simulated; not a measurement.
{"material": "amorphous SiO₂/largely crystalline HfO₂ with an oxide layer of 75% Ac and 25% Mg", "family": "dipole layers between amorphous silica and largely crystalline hafnia", "design": {"dopant": "Mg", "codopant": "Ac", "share": 75}, "added_cations_1e14_per_cm2": {"Ac": 5.44, "Mg": 1.81}, "method": "Learned potentials made this structure. NEP89 quenched the two films, and PET-MAD relaxed them, and then, with every mass set to 25 u, melted the middle of the stack at 5000 K, held it at 3200 K for 4.5 ps, cooled it to 1400 K in 9 ps and then to 100 K, and relaxed it. r²SCAN at 500 eV (PAW, Γ point, dipole correction) then relaxed it for up to 12 steps, towards 0.12 eV/Å. Atoms tagged 0 stayed where the potentials put them, and those tagged 2 moved as one body. The undoped stacks' and crystalline oxides' values were calculated beforehand in the DFT code, with the same PAW files. A threshold shift is the vacuum step of a blank, which is the same stack with a layer of HfO₂, less this stack's.", "check_against_measurements": "This method missed its check: for six elements, differences between mean shifts were 0.32 V off, where 0.25 was allowed and predicting no change gives 0.44. That supports a large change's direction, and not its size. The other quantities are unchecked. No measured shift was compared for Ac.", "limits": "There is no silicon channel, gate metal or fixed charge, and the layer was put at the interface by hand. The potentials have no explicit long-range electrostatics. PET-MAD's energies favour large dipoles more than r²SCAN's do, so it probably exaggerates differences between layers. The slab's free faces can set its gap. The melt's height is fixed by an assumed volume for each oxide, which the added thickness mostly repeats.", "note": "This is one small glass. Its step scatters from glass to glass by 0.6 to 1.2 V, depending on the layer, so only the mean of many is a prediction. A state's shares are as the DFT code divides it among the atoms, and another division would give other shares.", "zero_of_the_shifts": "The blank only adds HfO₂ to HfO₂, which should shift nothing, yet its vacuum step lies 0.26 ± 0.05 V from that of the stack with no layer, for an unknown cause. So the zero of these shifts is unsure by about that much, and those from the blank were mostly more negative than the measured ones.", "threshold_shift_of_all_cells_V": {"mean": -0.437, "standard_error": 0.076, "cells": 127, "mean_from_the_stack_with_no_layer": -0.168}, "r2SCAN": {"vacuum_step_hafnia_less_silica_eV": -0.653, "slab_gap_eV": 4.02, "highest_filled_state_shares": {"O": 0.95, "Si": 0.0, "Hf": 0.05, "Ac": 0.0, "Mg": 0.0}, "lowest_empty_state_shares": {"O": 0.66, "Si": 0.06, "Hf": 0.11, "Ac": 0.15, "Mg": 0.01}, "threshold_shift_V": -1.732, "largest_force_left_eV_per_angstrom": 0.131, "dopants": {"Ac": {"effective_coordination_number": 6.05, "oxygen_bond_angstrom": 2.558, "share_of_its_oxygens_on_Si": 0.55, "share_of_its_oxygens_on_Hf": 0.55}, "Mg": {"effective_coordination_number": 4.72, "oxygen_bond_angstrom": 2.037, "share_of_its_oxygens_on_Si": 0.4, "share_of_its_oxygens_on_Hf": 0.6}}, "Si_O_Si_bridges": 40, "oxygens_on_one_Si": 15, "O_O_bonds": 0}, "structure_from_the_learned_potentials": {"cell_angstrom": [10.5, 10.5, 29.0], "elements": "O Si Si Si O O O Si O O O Si Si O Si O Si Si Si O Si O O Si O O O Si Si O O O O O Si O O Si O O Si O O O O Si O O Si O O O O Si O Si O O O Si Si O O Si O O O O O O O O Hf O O Hf O O O O Hf O O Hf Hf O Hf O O O Hf O Hf O O O O O Hf O Hf O O O Hf O O Hf O O Hf Hf O O Hf O O O O Hf Hf O O O O Hf O Hf O O Hf O O O Hf O O O Hf O Hf O O Hf O O Ac O Ac Mg Ac O O Ac O O Ac O Mg O Ac O O", "tags": "1110001111100100011011100101100111000101100000110010101100000111001000012121221112122112221111122121211122121111212222112211112222121122222211211111111111111111111", "positions_angstrom": [[3.808, 0.253, 15.041], [6.143, 4.168, 13.17], [6.528, 7.214, 9.01], [1.159, 3.825, 5.815], [6.919, 7.622, 5.831], [6.469, 1.469, 6.052], [10.343, 4.073, 9.727], [0.006, 4.332, 11.31], [9.505, 5.589, 11.659], [8.044, 9.815, 10.551], [3.757, 9.541, 11.182], [8.874, 3.632, 6.14], [10.361, 4.846, 8.316], [7.147, 10.159, 15.333], [3.841, 4.795, 5.619], [1.033, 4.197, 7.402], [7.846, 0.888, 6.73], [8.293, 0.77, 9.853], [3.967, 0.289, 9.781], [4.77, 3.497, 5.22], [7.988, 6.122, 11.41], [9.913, 0.938, 9.84], [3.516, 6.9, 14.869], [8.081, 8.376, 6.714], [1.217, 0.791, 8.052], [7.033, 5.165, 12.266], [1.856, 8.238, 7.232], [4.889, 6.765, 14.006], [0.543, 10.441, 9.287], [8.982, 2.022, 6.434], [10.392, 9.069, 8.684], [5.467, 3.068, 12.225], [5.567, 7.958, 10.106], [10.302, 3.08, 12.277], [2.26, 1.358, 6.949], [3.602, 4.779, 7.218], [3.718, 9.927, 8.442], [7.806, 9.199, 12.013], [2.317, 4.683, 5.026], [7.778, 1.974, 10.799], [2.554, 1.132, 14.458], [7.567, 8.204, 8.274], [1.594, 2.268, 5.8], [10.159, 4.002, 5.189], [4.715, 6.122, 5.297], [6.066, 3.047, 6.103], [4.532, 7.321, 12.481], [5.406, 0.846, 9.968], [0.318, 7.854, 7.708], [0.245, 6.421, 8.482], [1.235, 9.801, 10.663], [8.157, 9.908, 6.173], [2.288, 0.681, 12.862], [4.162, 3.597, 8.16], [1.484, 4.931, 11.659], [5.061, 8.513, 11.534], [7.372, 3.883, 5.579], [3.384, 2.216, 7.761], [7.768, 0.681, 8.315], [3.17, 9.232, 7.066], [5.41, 7.195, 6.307], [4.313, 3.772, 9.746], [7.421, 6.136, 9.884], [2.193, 9.791, 11.956], [5.585, 6.609, 7.822], [2.811, 0.039, 6.173], [2.804, 1.249, 10.282], [9.612, 7.793, 6.587], [8.996, 4.578, 7.463], [4.389, 8.449, 6.375], [5.712, 3.369, 7.675], [6.19, 9.37, 12.296], [4.157, 0.158, 23.545], [1.597, 1.957, 20.297], [5.629, 0.16, 22.16], [5.551, 8.666, 18.711], [2.864, 8.916, 23.917], [8.149, 7.158, 21.966], [5.658, 2.195, 16.646], [9.008, 2.065, 15.88], [5.58, 0.228, 16.171], [8.152, 3.659, 21.967], [1.768, 4.111, 17.96], [4.157, 3.659, 23.548], [6.741, 5.412, 22.451], [6.421, 0.119, 18.243], [10.27, 0.842, 17.02], [5.624, 7.16, 22.158], [0.058, 1.909, 23.968], [0.057, 8.91, 23.97], [7.681, 3.664, 16.357], [2.04, 5.432, 20.286], [5.745, 2.179, 18.758], [3.929, 9.156, 19.704], [9.765, 9.512, 16.878], [2.903, 0.16, 21.959], [5.305, 8.908, 23.973], [1.529, 8.826, 20.286], [9.409, 3.659, 23.548], [0.194, 7.238, 15.656], [1.49, 5.414, 22.446], [1.484, 10.388, 18.056], [7.2, 3.593, 18.321], [9.326, 1.175, 18.7], [1.494, 1.911, 22.444], [0.373, 7.162, 22.155], [4.718, 9.054, 16.91], [6.744, 1.909, 22.453], [1.832, 7.302, 17.97], [9.298, 9.043, 19.788], [0.439, 5.691, 17.093], [2.652, 3.582, 19.684], [5.629, 3.66, 22.161], [7.053, 5.672, 20.241], [1.493, 8.912, 22.443], [0.378, 0.161, 22.154], [0.055, 5.411, 23.97], [5.302, 5.41, 23.974], [4.572, 4.0, 18.868], [2.515, 0.187, 19.783], [9.407, 7.16, 23.547], [8.155, 0.153, 21.967], [6.097, 5.056, 16.523], [6.804, 1.697, 20.337], [3.835, 1.583, 19.09], [8.095, 0.152, 19.84], [2.901, 3.662, 21.964], [9.412, 0.157, 23.547], [8.115, 5.412, 23.921], [8.118, 1.912, 23.922], [2.798, 7.256, 19.811], [2.861, 5.415, 23.917], [1.258, 0.772, 15.363], [4.573, 6.784, 18.88], [6.742, 8.91, 22.451], [2.897, 7.169, 21.961], [0.376, 3.662, 22.155], [2.865, 1.912, 23.916], [4.154, 7.161, 23.546], [5.305, 1.909, 23.973], [6.081, 5.398, 18.529], [6.853, 8.877, 20.287], [8.115, 8.909, 23.924], [8.362, 7.241, 19.85], [7.096, 3.473, 14.294], [9.147, 4.974, 16.471], [3.674, 4.208, 16.115], [8.74, 9.846, 13.128], [1.217, 6.418, 13.61], [0.273, 8.622, 18.626], [2.367, 8.817, 16.097], [7.103, 7.325, 18.117], [4.921, 5.075, 13.818], [8.722, 1.693, 13.37], [6.246, 7.323, 14.559], [9.857, 6.668, 18.65], [8.18, 8.012, 15.749], [8.081, 7.597, 12.025], [5.996, 2.63, 10.327], [1.569, 5.044, 15.488], [3.033, 3.031, 11.724], [1.911, 8.642, 13.019], [2.984, 2.671, 14.326]]}, "structure_after_r2SCAN": {"cell_angstrom": [10.5, 10.5, 29.0], "elements": "O Si Si Si O O O Si O O O Si Si O Si O Si Si Si O Si O O Si O O O Si Si O O O O O Si O O Si O O Si O O O O Si O O Si O O O O Si O Si O O O Si Si O O Si O O O O O O O O Hf O O Hf O O O O Hf O O Hf Hf O Hf O O O Hf O Hf O O O O O Hf O Hf O O O Hf O O Hf O O Hf Hf O O Hf O O O O Hf Hf O O O O Hf O Hf O O Hf O O O Hf O O O Hf O Hf O O Hf O O Ac O Ac Mg Ac O O Ac O O Ac O Mg O Ac O O", "tags": "1110001111100100011011100101100111000101100000110010101100000111001000012121221112122112221111122121211122121111212222112211112222121122222211211111111111111111111", "positions_angstrom": [[3.307, 0.823, 15.063], [5.84, 4.35, 13.05], [6.502, 7.239, 8.991], [1.159, 3.825, 5.815], [6.919, 7.622, 5.831], [6.469, 1.469, 6.052], [10.269, 4.107, 9.73], [-0.186, 4.299, 11.344], [9.116, 5.334, 11.778], [8.066, 9.903, 10.598], [3.714, 9.678, 11.138], [8.874, 3.632, 6.14], [10.361, 4.846, 8.316], [6.734, 10.924, 14.864], [3.841, 4.795, 5.619], [1.033, 4.197, 7.402], [7.846, 0.888, 6.73], [8.26, 0.847, 9.857], [3.947, 0.363, 9.745], [4.77, 3.497, 5.22], [7.773, 6.125, 11.357], [9.875, 1.01, 9.768], [3.264, 7.104, 14.771], [8.081, 8.376, 6.714], [1.217, 0.791, 8.052], [6.52, 5.415, 12.036], [1.856, 8.238, 7.232], [4.597, 6.908, 13.864], [0.489, 10.477, 9.269], [8.982, 2.022, 6.434], [10.392, 9.069, 8.684], [5.254, 3.108, 12.229], [5.512, 7.98, 10.051], [10.303, 2.96, 12.193], [2.26, 1.358, 6.949], [3.602, 4.779, 7.218], [3.718, 9.927, 8.442], [7.738, 9.202, 11.997], [2.317, 4.683, 5.026], [7.715, 2.053, 10.775], [2.067, 1.575, 14.305], [7.567, 8.204, 8.274], [1.594, 2.268, 5.8], [10.159, 4.002, 5.189], [4.715, 6.122, 5.297], [6.066, 3.047, 6.103], [4.238, 7.427, 12.327], [5.398, 0.899, 9.878], [0.318, 7.854, 7.708], [0.245, 6.421, 8.482], [1.164, 9.866, 10.646], [8.157, 9.908, 6.173], [2.134, 0.994, 12.732], [4.162, 3.597, 8.16], [1.173, 5.141, 11.68], [4.945, 8.562, 11.447], [7.372, 3.883, 5.579], [3.384, 2.216, 7.761], [7.768, 0.681, 8.315], [3.17, 9.232, 7.066], [5.41, 7.195, 6.307], [4.289, 3.825, 9.725], [7.41, 6.142, 9.782], [2.157, 10.071, 11.896], [5.585, 6.609, 7.822], [2.811, 0.039, 6.173], [2.771, 1.292, 10.265], [9.612, 7.793, 6.587], [8.996, 4.578, 7.463], [4.389, 8.449, 6.375], [5.712, 3.369, 7.675], [6.117, 9.353, 12.2], [3.686, 0.75, 23.26], [1.142, 2.534, 20.027], [5.159, 0.751, 21.875], [5.13, 9.213, 18.409], [2.394, 9.508, 23.632], [7.679, 7.749, 21.681], [5.226, 2.765, 16.399], [8.645, 2.616, 15.84], [5.226, 0.804, 15.908], [7.682, 4.25, 21.682], [1.292, 4.672, 17.726], [3.686, 4.251, 23.263], [6.271, 6.003, 22.166], [6.02, 0.688, 17.939], [9.875, 1.36, 16.905], [5.154, 7.752, 21.873], [-0.413, 2.5, 23.683], [-0.413, 9.502, 23.685], [7.291, 4.208, 16.164], [1.573, 6.021, 20.022], [5.283, 2.757, 18.485], [3.459, 9.753, 19.302], [9.155, 10.109, 16.774], [2.433, 0.752, 21.674], [4.834, 9.499, 23.688], [1.083, 9.409, 20.014], [8.938, 4.25, 23.263], [-0.217, 7.815, 15.46], [1.02, 6.005, 22.161], [1.072, 10.919, 17.764], [6.758, 4.146, 18.126], [8.985, 1.77, 18.601], [1.024, 2.503, 22.16], [-0.098, 7.754, 21.87], [4.538, 9.489, 16.516], [6.274, 2.501, 22.168], [1.386, 7.827, 17.724], [8.847, 9.604, 19.584], [-0.01, 6.251, 16.84], [2.191, 4.163, 19.424], [5.158, 4.252, 21.876], [6.595, 6.24, 19.995], [1.023, 9.503, 22.158], [-0.092, 0.752, 21.869], [-0.415, 6.002, 23.685], [4.832, 6.002, 23.689], [4.111, 4.574, 18.645], [2.063, 0.769, 19.489], [8.936, 7.751, 23.262], [7.684, 0.745, 21.682], [5.658, 5.551, 16.303], [6.321, 2.24, 20.068], [3.359, 2.17, 18.792], [7.656, 0.726, 19.564], [2.431, 4.253, 21.678], [8.941, 0.749, 23.262], [7.645, 6.003, 23.636], [7.647, 2.503, 23.637], [2.351, 7.833, 19.527], [2.391, 6.007, 23.632], [0.668, 1.184, 15.02], [4.135, 7.36, 18.644], [6.272, 9.501, 22.166], [2.427, 7.76, 21.676], [-0.094, 4.253, 21.87], [2.395, 2.504, 23.631], [3.683, 7.753, 23.261], [4.835, 2.501, 23.688], [5.632, 5.953, 18.272], [6.381, 9.456, 20.01], [7.645, 9.5, 23.639], [7.904, 7.812, 19.579], [6.928, 3.858, 14.127], [8.665, 5.603, 16.232], [3.167, 4.683, 15.896], [8.58, 9.762, 13.231], [0.634, 6.88, 13.34], [-0.194, 9.163, 18.366], [2.118, 9.187, 15.788], [6.668, 7.858, 17.872], [4.58, 5.215, 13.669], [8.506, 1.789, 13.459], [5.994, 7.484, 14.298], [9.398, 7.25, 18.398], [7.793, 8.503, 15.499], [8.1, 7.603, 11.918], [5.905, 2.661, 10.392], [1.02, 5.553, 15.224], [2.798, 3.271, 11.627], [1.868, 8.996, 13.052], [2.448, 3.117, 14.141]]}, "run_times": ["melt and quench of 2 cells with the learned potential PET-MAD, 64 runs (163 atoms): 2,132 to 4,833 s each on 4 vCPUs (AMD EPYC, Intel Xeon).", "r²SCAN relaxation, 127 runs (163 atoms): 269 to 2,180 s each on 16 vCPUs (AMD EPYC, Intel Xeon).", "HSE06 single point, 4 runs (163 atoms): 701 to 1,604 s each on 16 vCPUs (AMD EPYC, Intel Xeon)."]}